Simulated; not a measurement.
{"formula": "TlCr4VS8", "space_group": "Cm", "property": "refractive index and optical absorption", "method": {"name": "r²SCAN by independent particles, moved to HSE06's gap, without excitons, local fields, phonons or spin–orbit coupling", "program": "dft", "known_error": "We have no test on magnets, and in our tests on 54 other crystals with direct gaps over 1.2 eV, it missed the refractive index measured below the gap by 3% on average."}, "notes": ["HSE06 can open a false gap in a magnetic chalcogenide, pnictide or intermetallic compound of V, Cr, Fe, Co or Ni that is really a metal, or make a real gap far too wide: in one of our tests three times the measured one.", "The onsets share the error of HSE06's gap. In our tests on 44 magnetic insulators of 3d metals, HSE06 missed the measured gap, mostly an edge of absorption, by 0.7 eV on average, and was usually too wide.", "The remaining notes are on the crystal's structure and ground state.", "r²SCAN can choose the wrong magnetic order, or give one to a crystal that really has none."], "caution": "Some of these results are doubtful; see the notes after them.", "values": {"refractive_index_at_long_wavelengths": 2.95, "electronic_permittivity": 8.74, "refractive_index_at_589_nm": 3.37, "refractive_index_at_589_nm_by_polarisation": {"along b": 3.61, "at 32° from a": 3.15, "at 47° from c": 3.35}, "birefringence_at_long_wavelengths": 0.244, "birefringence_at_589_nm": 0.459, "abbe_number": null, "onset_of_direct_absorption_at_1_per_μm_eV": 2.03, "onset_above_band_gap_eV": 0.01, "onset_of_direct_absorption_at_10_per_μm_eV": 2.06, "direct_absorption_at_589_nm_per_μm": 16, "efficiency_of_an_ideal_solar_cell_0.5_μm_thick_by_direct_absorption_percent": 21.7}, "structure": {"cell": {"a": 17.938, "b": 3.469, "c": 8.654, "beta": 105.01}, "sites": [["Tl", "2a", 0, 0, 0], ["Cr", "2a", 0.1514, 0, 0.4698], ["Cr", "2a", 0.1953, 0, 0.8223], ["Cr", "2a", 0.4889, 0, 0.4894], ["Cr", "2a", 0.7866, 0, 0.1574], ["V", "2a", 0.8394, 0, 0.5196], ["S", "2a", 0.0662, 0, 0.6383], ["S", "2a", 0.2548, 0, 0.3361], ["S", "2a", 0.3189, 0, 0.0013], ["S", "2a", 0.4101, 0, 0.6756], ["S", "2a", 0.5775, 0, 0.3213], ["S", "2a", 0.6619, 0, 0.9772], ["S", "2a", 0.7309, 0, 0.6461], ["S", "2a", 0.9166, 0, 0.3308]], "relaxed_in": "r²SCAN", "starting_structure": "a calculated one from the Materials Project"}, "ground_state": {"method": "r²SCAN", "program": "dft", "energy_above_hull_meV_per_atom": 3, "magnetic_order": "antiferromagnetic"}, "notes_on_the_results": {"notes": ["Every transition is moved up by 1.36 eV, which makes the least direct gap 2.03 eV, as in HSE06. That is also its band gap, to within 0.02 eV.", "The transition across r²SCAN's least direct gap is weak: its Kane energy 2|p|²/m is 0.10 eV, as a mean over polarisations. The first transition at that point whose mean Kane energy is 1 eV or more lies 2.76 eV higher. But absorption is strong just above that gap, so the transition across the least direct gap doesn't describe the edge.", "Some polarisation reaches 1 per μm at 2.03 eV, and at 2.38 eV all of them do, a spread of 0.35 eV. The first polarisation lies along b and the last at 18° from a, 90° apart.", "Up to 9 eV, the mean ε₂, smoothed by 0.1 eV, has peaks of 2.5 at 2.1 eV, 10 at 3.6 eV and 10 at 5.8 eV.", "Light of 589 nm lies above the direct gap, so the index there is the real part of a complex one, which we haven't tested and which can change fast with the wavelength. The mean index rises by 0.2560 from 656 to 486 nm, for an Abbe number of 9.1, which doesn't count, since the crystal absorbs at or near those wavelengths.", "The mean indices, the absorption, its onsets and the efficiency are from n and k averaged over the three principal polarisations, whose permittivities are the eigenvalues of the complex tensor. The electronic permittivity is the mean of those eigenvalues in the static limit, and so needn't be the mean index squared. At 589 nm the three polarisations have indices of 3.16, 3.35 and 3.61, and coefficients 4πk/λ of 0.15, 1.3 and 47 per μm. The onsets that are given for single polarisations are for linear ones, which needn't be these. Where the polarisations differ much, a real film or powder can be far from their mean, depending on its grains' size and orientation.", "Sunlight (AM1.5G) offers 14.1 mA/cm² above the band gap of 2.02 eV, of which a film 500 nm thick on a mirror, with no reflection at its front, absorbs 13.7. With only the radiative loss of a perfect absorber with that gap, a film's efficiency would be 21.7%. That is as uncertain as the absorption near the edge.", "The shift exceeds the gap that it corrects, so the strength of the absorption near the edge is uncertain. Where that absorption is strong, the index is uncertain too, even at long wavelengths. In a magnet one shift for all transitions is crude, and those within an ion's own shell, which colour many such crystals, are missing. If p, d or f levels of Tl form a band edge, spin–orbit coupling mixes them, which can brighten a weak or forbidden transition, though not one that parity forbids, and can shrink the spread between polarisations.", "The remaining notes are on the crystal's structure and ground state.", "Without a U, the gap in r²SCAN of a compound with moments on an open d shell can be several times too narrow."]}, "run_times": {"this_property": ["HSE06 single point with band energies (28 atoms, 24 k-points, bands at 7 k-points, spin-polarised): 96 s on 32 vCPUs (AMD EPYC).", "r²SCAN single point with independent-particle optics (28 atoms, 96 k-points, 282 bands, k·p interpolation between the k-points, spin-polarised): 5.6 min on 16 vCPUs (Intel Xeon).", "r²SCAN single point with independent-particle optics (28 atoms, 96 k-points, 1 k-point for the optics, 89 empty bands, spin-polarised): 2.1 min on 16 vCPUs (AMD EPYC).", "Together these used 2.9 vCPU-hours."]}}